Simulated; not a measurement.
{"molecule": "LaMe2(OH)", "what": "The cross section and rate for the ionisation of hydroxodimethyllanthanum by electrons, with its polarisability, in the gas", "formula": "C2H7LaO", "ligands": {"Me": "methyl", "OH": "hydroxo"}, "about": "Each species is calculated as one molecule in vacuum, in its lowest form found. Molecules are chosen to fill series, and some have never been made.", "series": ["The ions of MMe2(OH), in the gas", "The ions of La(OH)X2, in the gas", "The ions of LaMe₃₋ₙ(OH)ₙ, in the gas"], "method": {"structure": "The lowest form found of the neutral, a singlet, from starts that the learned potential OrbMol-v2 proposed. It was relaxed in ωB97X-D3(BJ), in PySCF.", "cross_section": "The binary-encounter-Bethe (BEB) model of Kim and Rudd (Phys. Rev. A 50, 3954), a formula with no fitted constant, on the binding and kinetic energies of Hartree–Fock orbitals from PySCF 2.15.1. Those are in def2-TZVP. The level with the largest share (69%) of the orbital that ωB97X-D3(BJ)'s ion lacks is moved to ωB97M-V's vertical ionisation energy, as is any that lies above that, and the others keep Hartree–Fock's energies, which are often too deep. The rates depend strongly on those levels, so they're rougher than the peak. It's the total over all the ions that a collision gives, but leaves out excitation followed by autoionisation. Orbitals of like energies are listed together. Atoms beyond Ne have that basis uncontracted, and SBKJC core potentials, after Huo and Kim (Chem. Phys. Lett. 319, 576). Ionisation from those cores is left out.", "on_G₀W₀'s_levels": "The same sum, on ωB97X-D3(BJ)'s orbitals in that basis, with their binding energies from PySCF's G₀W₀ (density-fitted, by analytic continuation), and with no level moved. Each estimates a band of the photoelectron spectrum, without spin–orbit coupling, though beyond about 20 eV a real band often breaks up into satellites. Levels that DFT puts deeper than 40 eV only keep DFT's energies, and are marked so. A level's make-up is Löwdin's, in the free atoms' orbitals.", "dipole_and_polarisability": "ωB97M-V without its VV10 term, in PySCF, with all electrons in x2c-TZVPPall and diffuse functions. The polarisability is the electronic part alone, from the dipole in small static fields."}, "checks_against_measurements": ["On 1 measured peak cross section of a transition metal's compound, BEB on Hartree–Fock's levels is off by 0.30 Å² (2.0%), but that is too few to judge. BEB on G₀W₀'s levels is off by 9.7%.", "The rates, and the cross sections away from the peak, aren't checked.", "On 23 measured first photoelectron bands of transition metals' compounds (mostly closed shells), G₀W₀ is off by a mean of 0.25 eV (2.6%) and at most 0.7 eV, which passes the limit of 5% that was set beforehand. Their deeper levels aren't checked.", "On 16 measured polarisabilities (of hydrides, halides, three metallocenes and OsO4), ωB97M-V is off by a mean of 0.31 Å³ (3.6%), which passes the limit of 6% that was set beforehand, as do its trends. It had no case like this one, so this counts as unchecked."], "vertical_ionisation_energy_eV": {"ωB97M-V": 8.07, "PBE0-D3(BJ)": 7.75, "r²SCAN-D4": 7.52, "B2GP-PLYP-D3(BJ)": 7.89, "CCSD(T)": 8.05}, "Hartree–Fock_orbitals_[binding_eV,kinetic_eV,electrons]": [[8.7, 29.4, 2, "moved to the ionisation energy"], [8.8, 27.5, 2], [12.3, 54.7, 4], [13.4, 24.6, 8], [16.2, 53.1, 2], [23.2, 32.3, 4], [27.1, 29.5, 2], [27.5, 23.8, 4], [34.3, 68.5, 2], [48.0, 17.1, 2], [303.3, 435.9, 4], [557.7, 794.4, 2]], "BEB_cross_section_Å²": {"10 eV": 0.693, "12 eV": 1.53, "15 eV": 3.33, "20 eV": 6.51, "30 eV": 10.5, "50 eV": 13.8, "70 eV": 14.4, "100 eV": 13.8, "200 eV": 10.8, "500 eV": 6.3, "1000 eV": 3.8}, "its_peak": {"eV": 70, "Å²": 14.4}, "BEB_rate_coefficient_for_Maxwellian_electrons_m³_per_s": {"kT = 2 eV": {"value": 8.2e-16, "with_the_methods'_highest_and_lowest_ionisation_energies": [8.2e-16, 1e-15]}, "kT = 3 eV": {"value": 5e-15, "with_the_methods'_highest_and_lowest_ionisation_energies": [5e-15, 5.7e-15]}, "kT = 5 eV": {"value": 2.6e-14, "with_the_methods'_highest_and_lowest_ionisation_energies": [2.6e-14, 2.8e-14]}, "kT = 10 eV": {"value": 1.1e-13, "with_the_methods'_highest_and_lowest_ionisation_energies": [1.1e-13, 1.2e-13]}}, "on_G₀W₀'s_levels": {"G₀W₀_levels_[binding_eV,kinetic_eV,electrons,make-up]": [[8.1, 30.4, 2, "69% C 2p"], [8.2, 28.0, 2, "72% C 2p"], [10.8, 55.0, 4, "90% O 2p"], [12.7, 25.1, 8, "57% C 2p, 39% H 1s"], [14.8, 54.9, 2, "63% O 2p"], [20.3, 33.2, 4, "48% C 2s, 41% H 1s"], [24.8, 34.0, 2, "74% La 5p"], [25.2, 23.9, 4, "94% La 5p"], [29.4, 64.6, 2, "66% O 2s"], [43.3, 17.3, 2, "96% La 5s", "DFT's"], [277.5, 435.5, 4, "99% C 1s", "DFT's"], [521.5, 793.9, 2, "100% O 1s", "DFT's"]], "BEB_cross_section_Å²": {"10 eV": 0.871, "12 eV": 1.93, "15 eV": 4.25, "20 eV": 7.75, "30 eV": 12.2, "50 eV": 15.7, "70 eV": 16.2, "100 eV": 15.5, "200 eV": 12.0, "500 eV": 6.93, "1000 eV": 4.17}, "its_peak": {"eV": 68, "Å²": 16.2}, "BEB_rate_coefficient_for_Maxwellian_electrons_m³_per_s": {"kT = 2 eV": 1e-15, "kT = 3 eV": 6.2e-15, "kT = 5 eV": 3.1e-14, "kT = 10 eV": 1.3e-13}, "agreement": "Its first level, at 8.05 eV, is within 1% of ωB97M-V's vertical ionisation energy. Its peak is 13% above that on Hartree–Fock's levels, and its rate at kT = 3 eV is 25% above theirs."}, "in_ωB97M-V": {"dipole_moment_D": 4.54, "mean_polarisability_Å³": 12.3}, "atoms_in_ωB97X-D3(BJ)_Å": "La 0.000 0.000 0.000; C -0.112 -0.269 -2.494; H -0.415 -1.284 -2.790; H 0.820 -0.046 -3.031; H -0.874 0.406 -2.910; C -2.306 -0.402 0.909; H -3.032 0.226 0.373; H -2.638 -1.440 0.760; H -2.434 -0.177 1.976; O 0.705 1.976 0.534; H 0.889 2.899 0.688", "run_times": ["ωB97X-D3(BJ) relaxations of a neutral species, with its vibrations, and its single points in four functionals and with spin–orbit coupling, and its ions at that structure, its Hartree–Fock orbitals and its dipole in small fields, in PySCF (11 atoms): 876 s on 4 vCPUs (AMD EPYC).", "ωB97X-D3(BJ) single points of a neutral and its cation, with the neutral's Hartree–Fock orbitals and G0W0 levels, in PySCF (11 atoms): 43 s on 4 vCPUs (AMD EPYC)."]}